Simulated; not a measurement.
{"formula": "BaAgAs", "space_group": "P6_3/mmc", "property": "point defect", "of": {"defect": "interstitial Ba"}, "method": {"name": "r²SCAN+rVV10 supercell at one k-point, searched from several starting structures in PBEsol, corrected for its size, and set against HSE06's band edges", "program": "VASP 6.6.1, with our DFT code for the band edges and the permittivity, and pydefect 0.10.1 for the correction"}, "caution": "Some of these results are doubtful; see the notes after them.", "values": {"host_band_gap_eV": 0.69, "stable_charges": [2, 1, 0], "transition_levels": [{"charges": "+2/+1", "above_valence_band_eV": 0.46, "below_conduction_band_eV": 0.23}, {"charges": "+1/0", "above_valence_band_eV": 0.66, "below_conduction_band_eV": 0.03, "kind": "probably a shallow donor"}], "formation_energy_with_fermi_level_at_valence_band_top_eV": {"+2": 3.77, "+1": 4.22, "0": 4.88, "-2": 6.86}, "formation_energy_with_fermi_level_in_mid_gap_eV": 4.46, "growth_for_these_energies": {"favours_the_defect": "most", "chemical_potentials_from_elements_at_0_K_eV": {"Ba": -1.08}, "in_equilibrium_with": ["elemental Ag", "solid Ba₃As₂ (structure by analogy)"]}, "opposite_growth": {"chemical_potentials_from_elements_at_0_K_eV": {"Ba": -2.67}, "in_equilibrium_with": ["elemental Ag", "solid BaAs₃ from the Materials Project"], "adds_to_formation_energy_eV": 1.6}, "unpaired_electrons": {"+2": 0, "+1": 1, "0": null}}, "structure": {"cell": {"a": 4.607, "c": 8.91}, "sites": [["Ba", "2a", 0, 0, 0], ["Ag", "2c", "1/3", "2/3", 0.25], ["As", "2d", "1/3", "2/3", 0.75]], "relaxed_in": "r²SCAN+rVV10", "starting_structure": "a measured one from the Crystallography Open Database"}, "ground_state": {"method": "r²SCAN+rVV10", "program": "our DFT code", "energy_above_hull_meV_per_atom": 0, "magnetic_order": "none"}, "notes_on_the_results": {"notes": ["Charges from +2 to −2 were calculated, in a supercell of 48 atoms whose images lie 12.0 Å apart. There, at one mean-value k-point, away from Γ, VASP relaxed 23 defect structures with PBEsol, and then, with r²SCAN+rVV10, the best at each charge that the defect held. A relaxation stops, often at its first step in the second functional, once it is predicted to gain under 4 meV more in the first or 8 meV in the second, and that gain is counted. One that runs out of steps may have up to 50 meV left. The size correction (after Kumagai and Oba) uses a static permittivity of 20 to 22 by axis, from our DFT code's perturbation theory with r²SCAN. That functional gives this crystal a direct gap of only 0.41 eV, so the permittivity is a rough one, from a coarse k-mesh that avoids the points of high symmetry.", "Aligned by the mean electrostatic potential, HSE06's valence-band top lies 0.20 eV below r²SCAN+rVV10's, and its conduction-band bottom 0.19 eV above r²SCAN+rVV10's, whose gap is 0.30 eV with the supercell's settings. Unless it is said below, a deep level stays put while those edges move, so its depth changes by that edge's shift.", "At a charge of +1 and 0 the electron has a wide orbital made of the band's own states, so that electron's energy is counted from the conduction-band bottom, and moves with it from r²SCAN to HSE06.", "At a charge of +2, it has 1 Ag at 3.06 Å, 4 As at 3.06 to 3.17 Å and 3 Ba at 3.25 Å, and one Ag atom has moved 1.7 Å away from it. At a charge of +1, with one unpaired electron and 49% of the atoms' spin on three Ba and one Ag, it has 1 Ag at 3.07 Å, 4 As at 3.11 to 3.19 Å and 3 Ba at 3.19 to 3.24 Å, and one Ag atom has moved 1.6 Å away from it. At a charge of 0, it has 3 Ag at 3.09 to 3.74 Å, 4 As at 3.13 to 3.23 Å and 3 Ba at 3.15 to 3.19 Å, and one Ag atom has moved 1.5 Å away from it.", "At a charge of −2 it or the atoms near it can rearrange, but the best such structure that was found misses being stable by 0.60 eV where it comes nearest: it has 3 Ba at 3.11 to 3.14 Å, 4 Ag at 3.12 to 3.66 Å and 4 As at 3.19 to 3.33 Å, and one Ag atom has moved 1.6 Å away from it.", "From its element at 0 K, whatever else that would form, it costs 1.08 eV less.", "The following capture's numbers are only for information, and aren't settled, since a carrier has a wide orbital, which so small a cell confines. At a charge of +1 the defect can capture a hole from the valence-band top, which frees 0.46 eV. The atoms then move, by 3.2 amu^½ Å in mass-weighted distance, and give 0.15 eV to phonons, so the emission peaks at 0.30 eV. Of that relaxation, 0.05 eV is the correction for the cell's size, mostly for the ions' polarisation beyond it. The motion and its forces are only those within the cell. By the forces that set off that motion, the phonons' mean energy is 15 meV, and so the Huang–Rhys factor is 10. That makes the band 0.11 eV wide at half its height in the cold, and 0.21 eV at 300 K. The two states' parabolas cross 0.15 eV up, which is the classical barrier to capture without light. Any error in HSE06's gap passes into these energies.", "The spin isn't settled, since with two unpaired electrons the charge of 0 lies only about 0.01 eV higher than with none. At charges of +2, 0 and −2, nine of the structures began with this Ba exchanged with a nearby Ag. Low-lying results were relaxed at neighbouring charges too. None of those structures led to a form of this defect that holds its charge and is clearly lower than the states that are given. Once this Ba has the site of one Ag, and that atom lies about 3.8 Å away or more, the two are taken as separate defects, and aren't counted here. In PBEsol such a pair lies below the structure that is counted, by about 0.1 eV at 0, with the Ag 7.1 Å away. So there, and perhaps at other charges, the defect is only metastable. Once it has parted, its energies, levels and stable charges would be those two defects', and not these.", "With the Fermi level at the valence-band top, the formation energy is 5.75 eV at a charge of −1. By these runs that charge is never stable, and in a larger cell the defect may not keep it.", "The level (+1/0) is probably shallow, since nearly all of its depth is the correction for the cell's size. The charge +1 is stable by only 0.10 eV, which is within this method's error, so it may not be stable at all. Each charge's spin was chosen at a k-point that splits degenerate levels, and in PBEsol unless another came close there, so a higher one may be the true one. Only its likeliest places were calculated, so a lower one may have been missed. Only the nearest neighbours are listed, so longer bonds may be left out.", "The remaining notes are on the crystal's structure and ground state.", "In r²SCAN+rVV10, a gap as narrow as this crystal's is often half the real one, or less."], "on_the_method": {"known_error": "This sort of defect wasn't checked systematically, but donors' levels deeper than 0.1 eV were 0.4 eV from measured ones on average, and anion vacancies' 0.6 eV; formation energies were 0.5 eV off for Schottky and Frenkel pairs, nearly all in halides, and a like calculation of neutral oxygen vacancies was 0.8 eV off."}}, "run_times": {"this_property": ["Our DFT code, r²SCAN single point, 2 runs (6 atoms): 6 s (75 k-points) and 8 s (320 k-points) on 4 vCPUs (AMD EPYC).", "Our DFT code, r²SCAN single point with band energies, 2 runs (6 atoms, 196 k-points): 8 s (bands at 3 k-points) and 19 s (bands at 76 k-points) on 4 vCPUs (AMD EPYC).", "Our DFT code, HSE06 single point (6 atoms, 108 k-points): 23 s on 16 vCPUs (Intel Xeon).", "Our DFT code, r²SCAN single point with band energies (6 atoms, 196 k-points, bands at 4 k-points): 10 s on 4 vCPUs (Intel Xeon).", "Our DFT code, r²SCAN DFPT permittivity and Born charges with their ground state (6 atoms, 75 k-points): 5.0 min on 4 vCPUs (Intel Xeon).", "Our DFT code, r²SCAN DFPT Γ-point phonons with their ground state (6 atoms, 75 k-points): 16 min on 4 vCPUs (Intel Xeon).", "pydefect, finite-size charge corrections, 22 runs: 2 to 4 s each on 4 vCPUs, summing to 53 s.", "Its runs, timed or not, include those on the perfect crystal, and any on an element, but not those behind its hull of competing phases."]}}